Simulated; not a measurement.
{"formula": "Sr2TeF2", "space_group": "I4/mmm", "property": "relaxed structure and formation energy", "method": {"name": "r²SCAN", "program": "dft", "known_error": "On oxides and halides in our tests, it missed measured formation enthalpies by 0.07 eV per atom and volumes by 1% on average. Its competing phases and elements may have used any of our builds. Put on one zero, their energies agreed within 0.13 meV per atom in nine of ten, but about one magnetic run in fifty ended in another state."}, "notes": ["A learned potential took the relaxation's first steps, and DFT finished it. No distortion of lower symmetry was looked for, except any that an order of spins or orbitals brings, so the crystal may be unstable against one.", "The values with spin–orbit coupling rest on a further run, with no atom moved. All the others leave it out.", "The hull is built from a list of measured and predicted phases of these elements, in the same method. Most of those were relaxed by a learned potential and then loosely by DFT, which in a few left the potential's cell as it was.", "The formation energy is relative to fcc Sr (ferromagnetic in r²SCAN, unlike the real metal; the moments lower that metal by about 8 meV per Sr atom), trigonal Te and F₂ molecules.", "Our list of phases has no other structure of this formula, so none was compared.", "The gap in r²SCAN is typically 20 to 30% too narrow, by our tests."], "values": {"formation_energy_eV_per_atom": -3.345, "energy_above_hull_meV_per_atom": 16, "cohesive_energy_eV_per_atom": 4.87, "band_gap_eV": 2.83, "gap_is_direct": false, "least_direct_gap_eV": 3.06, "density_g_per_cm3": 4.96, "volume_Å3_per_atom": 22.82, "magnetic_order": "none", "formation_energy_with_spin_orbit_eV_per_atom": -3.341, "band_gap_with_spin_orbit_eV": 2.79, "least_direct_gap_with_spin_orbit_eV": 2.82, "dimensions_of_bonding": 3, "is_polar": false, "nearest_neighbours_Å": {"Sr–F": 2.49, "Sr–Te": 3.52}, "neighbours": {"Sr": "4 F at 2.49 Å and 4 Te at 3.52 Å [SrF₄Te₄ square antiprism]", "Te": "8 Sr at 3.52 Å", "F": "4 Sr at 2.49 Å"}, "shortest_distances_of_other_pairs_Å": {"Sr–Sr": 3.86}, "lowest_mixture_of_other_formulas": [{"formula": "SrF2", "space_group": "Fm-3m", "share_of_atoms": 0.6, "formation_energy_eV_per_atom": -4.24, "structure_is_from": "the Materials Project"}, {"formula": "SrTe", "space_group": "Fm-3m", "share_of_atoms": 0.4, "formation_energy_eV_per_atom": -2.041, "structure_is_from": "the Materials Project"}], "energy_above_that_mixture_meV_per_atom": 16}, "structure": {"cell": {"a": 4.161, "c": 13.18}, "sites": [["Sr", "4e", 0, 0, 0.3534], ["Te", "2a", 0, 0, 0], ["F", "4d", 0, 0.5, 0.25]], "relaxed_in": "r²SCAN", "before_relaxation": {"source": "a calculated one, made by putting other elements into a structure from the Materials Project or the Crystallography Open Database and relaxing it with the learned potential PET-OMat", "space_group": "I4/mmm", "cell": {"a": 4.197, "c": 13.271}, "sites": [["Sr", "4e", 0, 0, 0.3538], ["Te", "2a", 0, 0, 0], ["F", "4d", 0, 0.5, 0.25]]}}, "notes_on_the_results": {"notes": ["Through its 4 Te and 4 F, Sr shares faces with 5 Sr, edges with 8 Sr, and corners with 8 Sr.", "No moments survive from a start with parallel spins.", "The band gap is indirect, from the zone-boundary point k = (0.5, 0, 0.5) to the zone-boundary point k = (0, 0, 1). The least direct gap lies at the zone-boundary point k = (0, 0, 1). Here k is in the reciprocal axes of the conventional cell."]}, "run_times": {"relaxation_and_ground_state": ["The learned potential PET-MAD, first guess at the structure, which DFT may not use (5 atoms): 12 s on 4 vCPUs (Intel Xeon).", "r²SCAN single point, 3 runs (5 atoms): from 4 s (400 k-points) to 6 s (100 k-points, spin-polarised) on 4 vCPUs, summing to 15 s.", "r²SCAN relaxation (5 atoms, 100 k-points, 5 steps): 4 s on 4 vCPUs (AMD EPYC 9R45).", "r²SCAN single point with band energies, 2 runs (5 atoms, 72 k-points): 4 s (bands at 8 k-points) and 5 s (bands at 61 k-points) on 4 vCPUs.", "r²SCAN+SOC single point with band energies (5 atoms, 75 k-points, bands at 9 k-points): 4 s on 4 vCPUs (AMD EPYC 9R45).", "Together these used 2.9 vCPU-minutes."]}}